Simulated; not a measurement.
{"formula": "SrCO3", "space_group": "P2_1/m", "property": "band gap under pressure", "method": {"name": "r²SCAN, from cells of slightly less and more volume with the shape and atoms relaxed, at 0 K", "program": "dft", "known_error": "In our tests of r²SCAN on nine mostly stiff crystals without moments, the gap's dE/d ln V was on average 1.0 eV from the measured one and its dE/dP 7 meV per GPa, though a soft crystal's error per GPa can be many times that."}, "notes": ["The remaining notes are on the crystal's structure and ground state.", "The gap in r²SCAN is typically 20 to 30% too narrow, by our tests."], "caution": "Some of these results are doubtful; see the notes after them.", "values": {"gap_slope_with_pressure_meV_per_GPa": 5.7, "gap_slope_with_log_volume_eV": -0.31, "least_direct_gap_slope_with_log_volume_eV": null, "hydrostatic_bulk_modulus_GPa": 54.4}, "measured": ["Measured on SrCO3 (strontianite (aragonite type), Pnma): bulk modulus 59 GPa (single crystal, 298 K, adiabatic, from single-crystal stiffnesses, Brillouin spectroscopy).", "Measured on SrCO3 (Pnma): bulk modulus 64 GPa (Brillouin scattering).", "Measured on SrCO3 (strontianite, Pnma): bulk modulus 58 GPa (isothermal, pressure derivative assumed 4, DAC compression)."], "structure": {"cell": {"a": 4.298, "b": 5.081, "c": 6.419, "beta": 108.22}, "sites": [["Sr", "2e", 0.1082, 0.25, 0.2723], ["C", "2e", 0.5013, 0.25, 0.746], ["O", "2e", 0.8029, 0.25, 0.8683], ["O", "4f", 0.3554, 0.0307, 0.6785]], "relaxed_in": "r²SCAN", "starting_structure": "a guess, made by putting other elements into another crystal's structure, and relaxing or resizing it with learned potentials"}, "ground_state": {"method": "r²SCAN", "program": "dft", "energy_above_hull_meV_per_atom": 18, "band_gap_eV": 5.24, "magnetic_order": "none"}, "notes_on_the_results": {"notes": ["With 2% less and more volume (steps of 0.02 in ln V), and the shape and atoms relaxed, the pressure changes by +1.11 and −1.06 GPa, which is a bulk modulus of 54.4 GPa. Each 1% of volume changes a by 0.18%, b by 0.20% and c by 0.80%, and the angles too.", "The r²SCAN gap changes by +4 meV when squeezed and by −9 meV when stretched, so dE/d ln V is −0.31 eV and dE/dP is 5.7 meV per GPa. The two sides differ, so that slope is rough.", "The least direct gap changes by +10 meV when squeezed and by −20 meV when stretched. Those make no single slope. The squeezed side alone gives a dE/d ln V of −0.51 eV and the stretched side −1.02, and neither counts as a result.", "A slope of under 1 eV in the volume is within the method's error, so even its sign is unsure.", "The remaining notes are on the crystal's structure and ground state.", "The crystal's relaxation began in space group P-1 with 10 atoms in the primitive cell, and ended within 0.03 Å of the higher symmetry of space group P2_1/m.", "The crystal lies 18 meV per atom above another structure of this formula, a measured one (COD 9008198) in space group Pnma."]}, "run_times": {"this_property": ["r²SCAN relaxation in a fixed cell, 9 runs (10 atoms, 270 k-points): from 4 s (1 step) to 13 s (6 steps) on 16 vCPUs, summing to 68 s.", "r²SCAN single point with band energies, 3 runs (10 atoms, 72 k-points, bands at 88 k-points): 7 to 8 s each on 4 vCPUs (AMD EPYC), summing to 22 s.", "Together these used 20 vCPU-minutes."]}}